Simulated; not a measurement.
{"formula": "Pt2IrS6", "space_group": "C2/m", "property": "Bader charges", "method": {"name": "r²SCAN+rVV10, with Bader's analysis of the density", "program": "our DFT code", "known_error": "In our tests on over 100 crystals, our DFT code's and VASP's mean charges of an element differed by 0.01 e in the median, and by about 0.3 e at most, in perchlorates, where our DFT code's match a calculation with all the electrons."}, "notes": ["Sites are numbered by element in the order of the structure's list, and are given only where an element's atoms differ by 0.05 e or more.", "A Bader charge is not an oxidation state: in a salt it's usually smaller, and in an alloy it also counts how the atoms share the space.", "Our own script averages the atoms' charges, and gives any maximum of the density on a bond between two like atoms of a non-metal or metalloid to those atoms.", "Electrons between the atoms, as in an electride, count as an atom's unless the density has a maximum there.", "The values leave out spin–orbit coupling."], "structure": {"cell": {"a": 10.842, "b": 3.522, "c": 9.784, "beta": 112.65}, "sites": [["Pt", "4i", 0.3325, 0, 0.6666], ["Ir", "2a", 0, 0, 0], ["S", "4i", 0.008, 0, 0.2448], ["S", "4i", 0.3269, 0, 0.4193], ["S", "4i", 0.3427, 0, 0.914]], "relaxed_in": "r²SCAN+rVV10", "starting_structure": "a calculated one from the Alexandria database"}, "values": {"mean_charges_e": {"Pt": 0.52, "Ir": 0.65, "S": -0.28}, "charges_of_unlike_sites_e": {"S1": -0.29, "S2": -0.25, "S3": -0.31}, "mean_basin_volumes_Å3": {"Pt": 15.7, "Ir": 15.4, "S": 20.9}}, "ground_state": {"method": "r²SCAN+rVV10", "program": "our DFT code", "energy_above_hull_meV_per_atom": 83, "magnetic_order": "none"}, "run_times": {"this_property": ["Our DFT code, r²SCAN+rVV10 single point with Bader charges (9 atoms, 540 k-points): 14 s on 16 vCPUs (AMD EPYC)."]}}